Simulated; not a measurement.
{"formula": "K2AgInF6", "space_group": "R-3", "property": "spin–orbit splittings at the band edges", "method": {"name": "r²SCAN with spin–orbit coupling", "program": "dft", "known_error": "In our tests on 11 semiconductors with no atom heavier than tellurium, r²SCAN's split-off energies were typically 5% under the measured ones (in Carrier and Wei, arXiv:cond-mat/0403409), while its gaps are usually too narrow, and its spin splittings have had only one test against measurement (Sakano et al., arXiv:1205.3005)."}, "notes": ["The bands, and so the gap, were made self-consistent with spin–orbit coupling, with no atom moved.", "The crystal has an inversion, which with time reversal keeps every level twofold, so no band's spins are split.", "The remaining notes are on the crystal's structure and ground state.", "r²SCAN puts Cu's and Ag's filled d levels too high, so such a compound's gap is typically 1 to 2 eV too narrow, and can close."], "values": {"r²SCAN_gap_without_the_coupling_eV": 2.53, "r²SCAN_gap_with_the_coupling_eV": 2.45, "valence_top_at": "Γ", "conduction_bottom_at": "Γ", "valence_spin_splitting_meV": 0, "valence_spin_splitting_coefficient_α_eV_Å": 0, "conduction_spin_splitting_meV": 0, "conduction_spin_splitting_coefficient_α_eV_Å": 0}, "structure": {"cell": {"a": 6.299, "c": 14.547}, "sites": [["K", "6c", 0, 0, 0.2542], ["Ag", "3a", 0, 0, 0], ["In", "3b", 0, 0, 0.5], ["F", "18f", 0.0362, 0.4354, 0.2487]], "relaxed_in": "r²SCAN", "starting_structure": "a calculated one from the Open Quantum Materials Database"}, "ground_state": {"method": "r²SCAN", "program": "dft", "energy_above_hull_meV_per_atom": 14, "magnetic_order": "none"}, "notes_on_the_results": {"notes": ["Without the coupling, neither edge is a threefold level that lies clear of the other bands, so no split-off energy is given."]}, "run_times": {"this_property": ["r²SCAN+SOC single point with band energies (10 atoms, 4×4×4 k-mesh, with a search for the band edges over many further k-points): 6 s on 16 vCPUs (AMD EPYC)."]}}